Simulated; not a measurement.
{"formula": "K2IrCl5·H2O", "space_group": "Pnma", "property": "orbital make-up of the electronic states", "method": {"name": "r²SCAN, with Löwdin's projections of the states", "program": "our DFT code", "known_error": "In our tests on 61 crystals, our DFT code and VASP agreed within 0.05 eV on a centre and 1 point on a share nine times in ten, but another choice of orbitals often changes a share by 10 to 60% of itself, and typically moves a centre by 0.1 eV, or by 0.3 for an early metal's d and 0.7 for a metal's p."}, "notes": ["Our DFT code projects the states on free atoms' orbitals, made orthogonal by Löwdin's method, and our own script averages over energy, so counts and shares are approximate.", "A shell's centre is the mean energy of the middle 80% of its filled states, over all its element's atoms, and its marks are the means around their 10% and 90% points. Its count includes its share of the bonds, so a formally empty shell has one too.", "What a shell has below the lowest energy that is counted, as in the 2s bands of N, O and F, is left out, so its count can be short.", "Energies are from the valence-band top, and states are counted down to −12 eV, or −17 for K 3p. A shell may have gaps between its marks, so its centre is a mean and needn't be a level. Weight in a distant band can pull a mark far out, and the centre too.", "The shares of the highest filled and the lowest empty state are means over any states that are degenerate with them. Those within 0.3 eV can differ, since a flatter band nearby can outweigh that state.", "The rest of the states lies in shells that aren't named, such as most elements' outer s, or in no orbital, as between the atoms. Most metals' empty p shells aren't projected on, so their neighbours' counts and shares take in part of that weight.", "These states are calculated without spin–orbit coupling, which would split Ir 5d.", "The remaining notes are on the crystal's structure and ground state.", "In our tests on compounds of Rh, Ir, Pd, Pt or Au with oxygen or a halogen, the gap in r²SCAN was typically 30 to 50% narrower than HSE06's, which may itself be too wide.", "With spin–orbit coupling a gap in r²SCAN is usually too narrow, so it needn't be nearer the real one than the gap without."], "caution": "The crystal's structure or ground state is in some doubt; see the notes after the results.", "values": {"filled_shells": {"K 3p": {"electrons_per_atom": 6.0, "centre_eV": -12.77, "lower_mark_eV": -12.8, "upper_mark_eV": -12.7}, "Ir 5d": {"electrons_per_atom": 7.4, "centre_eV": -2.02, "lower_mark_eV": -5.1, "upper_mark_eV": -0.1}, "O 2p": {"electrons_per_atom": 4.9, "centre_eV": -6.63, "lower_mark_eV": -9.6, "upper_mark_eV": -3.0}, "H 1s": {"electrons_per_atom": 0.4, "centre_eV": -8.96, "lower_mark_eV": -9.6, "upper_mark_eV": -4.5}, "Cl 3p": {"electrons_per_atom": 5.5, "centre_eV": -2.93, "lower_mark_eV": -4.7, "upper_mark_eV": -1.4}}, "shares_within_0.3_eV_of_the_valence_band_top_percent": {"Ir 5d": 66, "Cl 3p": 30, "O 2p": 2, "the rest": 2}, "shares_within_0.3_eV_of_the_conduction_band_bottom_percent": {"Ir 5d": 54, "Cl 3p": 32, "H 1s": 2, "O 2p": 1, "the rest": 11}, "shares_of_the_highest_filled_state_percent": {"Ir 5d": 63, "Cl 3p": 36, "the rest": 1}, "shares_of_the_lowest_empty_state_percent": {"Ir 5d": 56, "Cl 3p": 29, "H 1s": 3, "O 2p": 1, "the rest": 11}}, "structure": {"cell": {"a": 13.592, "b": 9.084, "c": 7.57}, "sites": [["K", "8d", 0.1546, 0.0019, 0.1203], ["Ir", "4c", 0.3966, 0.25, 0.1971], ["O", "4c", 0.028, 0.25, 0.4439], ["H", "8d", 0.0383, 0.1634, 0.5191], ["Cl", "4c", 0.2529, 0.25, 0.3647], ["Cl", "4c", 0.3055, 0.25, 0.9304], ["Cl", "4c", 0.4908, 0.25, 0.4589], ["Cl", "8d", 0.101, 0.0094, 0.6998]], "relaxed_in": "r²SCAN", "starting_structure": "a calculated one from the Materials Project"}, "ground_state": {"method": "r²SCAN", "program": "our DFT code", "energy_above_hull_meV_per_atom": 0, "magnetic_order": "none"}, "notes_on_the_results": {"notes": ["The highest energy at which K 3p holds most of the states is −12.67 eV, and the next band begins 3.10 eV above that.", "The remaining notes are on the crystal's structure and ground state.", "The ground state's band edges weren't searched for again with spin–orbit coupling, so its gap with that may be too wide."]}, "run_times": {"this_property": ["Our DFT code, r²SCAN single point with density of states (44 atoms, 36 k-points, 192-point k-mesh for the density of states): 1.9 min on 16 vCPUs (AMD EPYC)."]}}